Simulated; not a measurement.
{"formula": "Sr2CaPd6PtB2", "space_group": "R-3m", "property": "optical response and colour of a metal", "method": {"name": "r²SCAN", "program": "dft", "known_error": "In our tests on 21 metals, its reflectance near 633 nm missed the measured one by 4 percentage points in the median, but by 19 to 28 in copper, TiN and AuAl₂, and in an earlier test by 38 in VN."}, "notes": ["The spectrum is that of independent particles, without local fields or spin–orbit coupling. The free electrons' damping isn't calculated, but taken as 0.1 eV. The transitions between bands are smeared by 0.1 eV, and their lifetimes, which would smooth peaks and dips, are left out.", "A reflectance is a flat surface's at normal incidence, and the colour is that of its mirror reflection in daylight. They and ε are means over polarisations. The film is free-standing and has that mean ε, and the sunlight is AM1.5G. The sphere is far smaller than the wavelength, and a value for a range is a mean over photon energy.", "The lowest plasmon is taken as the first energy at which ε₁ rises through zero with an ε₂ under 2, or under 5 if that zero is sharp. The strongest peak of energy loss can lie far higher. Over 8 eV ε₁ often grazes zero, so the plasmon can be many eV wide, and another zero could have counted. Its energy hasn't been tested against measurement."], "values": {"unscreened_plasma_energy_of_free_electrons_eV": 2.62, "least_unscreened_plasma_energy_over_polarisations_eV": 2.02, "polarisation_of_plasmon_and_onset": "along c", "lowest_plasmon_eV": 9.68, "interband_onset_eV": null, "reflectance_percent": {"450 nm": 50, "550 nm": 52, "633 nm": 55, "650 nm": 55}, "permittivity_at_633_nm": {"ε1": -1.7, "ε2": 17}, "interband_ε2": {"0.5 eV": 57, "0.75 eV": 53, "1 eV": 35, "1.25 eV": 35, "1.5 eV": 20, "2 eV": 16, "3 eV": 8.5, "5 eV": 5.7}, "plasmonic_quality_−ε1/ε2_at_633_nm": 0.1, "colour_CIELAB": {"L*": 78, "a*": 0, "b*": 3, "C*": 3}, "sunlight_absorbed_by_an_opaque_piece_percent": 42, "daylight_through_a_10_nm_film_percent": 29, "width_of_hyperbolic_range_eV": 0.0, "absorption_of_a_small_sphere_in_water_um2_per_um3": {"400 to 700 nm": 21, "700 to 1350 nm": 5.9}, "mean_interband_ε2_from_800_to_2500_nm": 39}, "structure": {"cell": {"a": 5.548, "c": 23.204}, "sites": [["Sr", "6c", 0, 0, 0.1437], ["Ca", "3a", 0, 0, 0], ["Pd", "18h", 0.1647, 0.8353, 0.3959], ["Pt", "3b", 0, 0, 0.5], ["B", "6c", 0, 0, 0.3309]], "relaxed_in": "r²SCAN", "starting_structure": "a calculated one from the Open Quantum Materials Database"}, "ground_state": {"method": "r²SCAN", "program": "dft", "energy_above_hull_meV_per_atom": 19, "magnetic_order": "none"}, "notes_on_the_results": {"notes": ["The free electrons' plasma energy is 2.62 eV (2.0 across c and 3.5 along c). The plasmon is given for light polarised along c, where the crystal conducts best. That polarisation's ε₁ first rises through zero at 0.93 eV, but with an ε₂ of 28 that is too damped to count as a plasmon. The lowest zero that is sharp, or has little loss, is the plasmon at 9.68 eV.", "For light polarised along c, the ε₂ of the transitions between bands is already over 1 at 0.3 eV, the lowest energy that is looked at, so no onset is given. A clear window, in which it stays under 1 just above the plasmon, is looked for only where the plasmon lies under 5 eV.", "At 633 nm, by axis, ε is 1.9 + 19i across c and −8.8 + 13i along c. Depending on the polarisation, it reflects 51% across c and 64% along c, a contrast of 13 points.", "The absorption of a small sphere of it in water has no strong, clear peak between 0.5 and 5 eV, but rises to 70 μm² per μm³ by 5 eV. The sphere's plasmon needs ε₁ near −3.5 and a small ε₂.", "From 3.91 eV to 5.64 eV, ε₁ is negative for one polarisation and positive for another, and that is the widest of several such stretches. But to count as hyperbolic it has to be larger in size than ε₂ in both, and no such range is 0.05 eV wide. Within that stretch it comes nearest at 4.76 eV, where ε is 0.60 + 6.3i across c and −0.75 + 4.7i along c."]}, "run_times": {"this_property": ["r²SCAN single point with independent-particle optics (12 atoms, 320 k-points, 194 bands, k·p interpolation between the k-points): 2.4 min on 4 vCPUs (AMD EPYC)."]}}